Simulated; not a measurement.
{"formula": "Y2MgZn6", "space_group": "P-3m1", "property": "electric field gradients and quadrupole couplings", "method": {"name": "r²SCAN", "program": "dft", "known_error": "In our tests on 74 crystals, 83 quadrupole couplings of various elements lay typically 10% from the measured ones, and within 25% four times in five, though small ones can be far off."}, "notes": ["The gradients are for atoms at rest. Vzz is the tensor's principal value of largest size. A coupling is the size of eQVzz/h, for the isotope's tabulated quadrupole moment Q (Stone, IAEA, INDC(NDS)-0833, 2021)."], "caution": "Some of these results are doubtful; see the notes after them.", "values": {"sites": {"Y": {"Vzz_1e21_V_per_m2": 0.49, "asymmetry": 0.0}, "Mg": {"Vzz_1e21_V_per_m2": 0.59, "asymmetry": 0.0, "isotope": "25Mg", "quadrupole_coupling_size_MHz": 2.85, "highest_NQR_line_MHz": 0.854}, "Zn": {"Vzz_1e21_V_per_m2": 2.77, "asymmetry": 0.72, "Vzz_axis": "at 79° to its shortest bond (to Zn)", "isotope": "67Zn", "quadrupole_coupling_size_MHz": 8.18, "highest_NQR_line_MHz": 2.27}}}, "structure": {"cell": {"a": 5.762, "c": 5.843}, "sites": [["Y", "2d", "1/3", "2/3", 0.1478], ["Mg", "1a", 0, 0, 0], ["Zn", "6i", 0.1816, 0.8184, 0.6543]], "relaxed_in": "r²SCAN", "starting_structure": "a calculated one from the Alexandria database"}, "ground_state": {"method": "r²SCAN", "program": "dft", "energy_above_hull_meV_per_atom": 79, "magnetic_order": "none"}, "notes_on_the_results": {"notes": ["At Y and Mg, a coarser mesh of k-points may change the gradient by up to a quarter, or by 0.04 × 10²¹ V/m² where it is small."]}, "run_times": {"this_property": ["r²SCAN single point with electric field gradients, 2 runs (9 atoms): 9 s (11×11×11 k-mesh) and 17 s (14×14×14 k-mesh) on 16 vCPUs (AMD EPYC)."]}}